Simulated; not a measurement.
{"formula": "TmPdAl", "space_group": "Pnma", "property": "optical response and colour of a metal", "method": {"name": "r²SCAN", "program": "our DFT code", "known_error": "In our tests on 21 metals, its reflectance near 633 nm missed the measured one by 4 percentage points in the median, but by 19 to 28 in copper, TiN and AuAl₂, and in an earlier test by 38 in VN."}, "notes": ["The spectrum is that of independent particles, without local fields or spin–orbit coupling. The free electrons' damping isn't calculated, but taken as 0.1 eV. The transitions between bands are smeared by 0.1 eV, and their lifetimes, which would smooth peaks and dips, are left out.", "A reflectance is a flat surface's at normal incidence, and the colour is that of its mirror reflection in daylight. They and ε are means over polarisations. The film is free-standing and has that mean ε, and the sunlight is AM1.5G. The sphere is far smaller than the wavelength, and a value for a range is a mean over photon energy.", "The 4f electrons of Tm are held in the core, so every transition from or to them is missing.", "The lowest plasmon is taken as the first energy at which ε₁ rises through zero with an ε₂ under 2, or under 5 if that zero is sharp. The strongest peak of energy loss can lie far higher. Over 8 eV ε₁ often grazes zero, so the plasmon can be many eV wide, and another zero could have counted. Its energy hasn't been tested against measurement.", "The remaining notes are on the crystal's structure and ground state.", "Tm is calculated as trivalent, with its 4f electrons held in the core, so their moment and levels are left out. Its PAW file is pslibrary's, regenerated with an added f projector that was set by agreement with VASP."], "caution": "The crystal's structure or ground state is in some doubt; see the notes after the results.", "structure": {"cell": {"a": 6.773, "b": 4.38, "c": 7.713}, "sites": [["Tm", "4c", 0.0331, 0.25, 0.1799], ["Pd", "4c", 0.2673, 0.25, 0.8803], ["Al", "4c", 0.1421, 0.25, 0.5611]], "relaxed_in": "r²SCAN", "starting_structure": "a calculated one from the Materials Project"}, "values": {"unscreened_plasma_energy_of_free_electrons_eV": 3.83, "least_unscreened_plasma_energy_over_polarisations_eV": 3.0, "polarisation_of_plasmon_and_onset": "along b", "lowest_plasmon_eV": 14.57, "interband_onset_eV": null, "reflectance_percent": {"450 nm": 57, "550 nm": 59, "633 nm": 59, "650 nm": 60}, "permittivity_at_633_nm": {"ε1": -4.0, "ε2": 18}, "interband_ε2": {"0.5 eV": 48, "0.75 eV": 37, "1 eV": 36, "1.25 eV": 36, "1.5 eV": 29, "2 eV": 18, "3 eV": 8.6, "5 eV": 6.6}, "plasmonic_quality_−ε1/ε2_at_633_nm": 0.22, "colour_CIELAB": {"L*": 81, "a*": -1, "b*": 2, "C*": 3}, "sunlight_absorbed_by_an_opaque_piece_percent": 39, "daylight_through_a_10_nm_film_percent": 24, "width_of_hyperbolic_range_eV": 0.0, "absorption_of_a_small_sphere_in_water_um2_per_um3": {"400 to 700 nm": 20, "700 to 1350 nm": 4.5}, "mean_interband_ε2_from_800_to_2500_nm": 36}, "ground_state": {"method": "r²SCAN", "program": "our DFT code", "energy_above_hull_meV_per_atom": 0, "magnetic_order_without_4f_moments": "none"}, "notes_on_the_results": {"notes": ["The free electrons' plasma energy is 3.83 eV (4.1 along a, 4.3 along b and 3.0 along c). The plasmon is given for light polarised along b, where the crystal conducts best. That polarisation's ε₁ first rises through zero at 1.08 eV, but with an ε₂ of 23 that is too damped to count as a plasmon. The lowest zero that is sharp, or has little loss, is the plasmon at 14.57 eV.", "Up to 8 eV, the mean ε₂ of the transitions between bands has a local peak of 8.2 at 4.2 eV. For light polarised along b, the ε₂ of the transitions between bands is already over 1 at 0.3 eV, the lowest energy that is looked at, so no onset is given. A clear window, in which it stays under 1 just above the plasmon, is looked for only where the plasmon lies under 5 eV.", "At 633 nm, by axis, ε is −14 + 18i along a, −4.7 + 12i along b and 6.2 + 25i along c. Depending on the polarisation, it reflects 70% along a, 55% along b and 54% along c, a contrast of 16 points.", "The absorption of a small sphere of it in water has no strong, clear peak between 0.5 and 5 eV, but rises to 66 μm² per μm³ by 5 eV. The sphere's plasmon needs ε₁ near −3.5 and a small ε₂.", "From 3.30 eV to 5.26 eV, ε₁ is negative for one polarisation and positive for another, and that is the widest of several such stretches. But to count as hyperbolic it has to be larger in size than ε₂ in both, and no such range is 0.05 eV wide. Within that stretch it comes nearest at 3.68 eV, where ε is 0.46 + 8.0i along a, 2.0 + 6.1i along b and −2.1 + 6.3i along c.", "The remaining notes are on the crystal's structure and ground state.", "Learned potentials relaxed some other structures of this formula and put them higher, and DFT didn't calculate them, so one may still be lower."]}, "run_times": {"this_property": ["Our DFT code, r²SCAN single point with independent-particle optics (12 atoms, 280 k-points, 107 empty bands): 95 min on 4 vCPUs (AMD EPYC)."]}}